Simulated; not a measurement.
{"formula": "GeS2", "space_group": "P2_1/c", "property": "large polarons", "method": {"name": "r²SCAN+rVV10, by Fröhlich's model and Feynman's solution of it, from the band masses, the Born charges and the vibrations at Γ, with the response to a field in r²SCAN", "program": "dft", "known_error": "In our tests on six simple semiconductors and halides, the electrons' coupling lay within 20% of the value that follows from measurements in five (listed by Devreese, arXiv:cond-mat/0004497) and was half of it in CuCl (whose measured phonon we took from memory), and holes, edges of d or f bands and compounds of Pb, Bi or Po weren't tested."}, "notes": ["Masses are in electron masses, at the polar phonons' energy from each band edge, and α is the Fröhlich coupling. The model leaves out short-range forces, which can trap a carrier whatever its α.", "Here k is in the reciprocal vectors of the cell that is given.", "The remaining notes are on the crystal's structure and ground state.", "A real form can lie above another if it is made at high pressure or temperature. DFT can also misrank two forms, as r²SCAN puts rutile above anatase, and hcp Co above bcc.", "The gap in r²SCAN+rVV10 is typically 20 to 30% too narrow, by our tests."], "caution": "The crystal's structure or ground state is in some doubt; see the notes after the results.", "structure": {"cell": {"a": 6.719, "b": 16.122, "c": 11.445, "beta": 90.79}, "sites": [["Ge", "4e", 0.1576, 0.1527, 0.279], ["Ge", "4e", 0.1734, 0.6925, 0.7761], ["Ge", "4e", 0.329, 0.1516, 0.7208], ["Ge", "4e", 0.3399, 0.5026, 0.7045], ["S", "4e", 0.0731, 0.1691, 0.5998], ["S", "4e", 0.1686, 0.6772, 0.2133], ["S", "4e", 0.1763, 0.6091, 0.622], ["S", "4e", 0.2213, 0.0364, 0.3779], ["S", "4e", 0.2727, 0.1129, 0.1053], ["S", "4e", 0.3293, 0.2442, 0.8633], ["S", "4e", 0.3332, 0.0257, 0.8006], ["S", "4e", 0.4202, 0.6677, 0.9019]], "relaxed_in": "r²SCAN+rVV10", "starting_structure": "a measured one from the Crystallography Open Database"}, "values": {"electron_frohlich_coupling": 1.17, "electron_polaron_binding_meV": 41, "electron_polaron_mass_m_e": 1.1, "hole_frohlich_coupling": null, "hole_polaron_binding_meV": null, "hole_polaron_mass_m_e": null, "mean_longitudinal_polar_phonon_meV": 35}, "ground_state": {"method": "r²SCAN+rVV10", "program": "dft", "energy_above_hull_meV_per_atom": 8, "magnetic_order": "none"}, "notes_on_the_results": {"notes": ["ε∞ is 4.61 and ε₀ is 6.46, and 1/ε∞ − 1/ε₀, as a mean over directions, is 0.0589. The longitudinal polar modes that screen most lie between 15 and 55 meV. One mean stands for them only roughly.", "Electrons, at Γ: the conductivity mass is 0.78, and α uses ⟨√m⟩² = 1.1. Summed over the polar modes, α is 1.17, and with a mean phonon of 35 meV the length √(ħ/2mω) is 10.1 Å. The polaron is bound by 41.3 meV, and its mass is 1.1. With the band's anisotropy, the coupling adds to the polaron's mass, to first order, as α = 1.83 would in a round band. By direction and band, the masses run from about 0.28 to 12 or more, so one mass stands for them only roughly. The band is no ellipsoid, and by a rough estimate its warping could change the polaron's mass by a tenth to a fifth.", "Holes, at a point near k = (0, 0, 0.22): by our interpolation, one of their bands is flat, or curves the other way, in some direction, so no mass is given, and the model isn't applied.", "Each band within 0.12 eV of an edge is calculated out to 0.4 Å⁻¹ from it, and interpolated smoothly between the calculated directions. The conductivity mass is from the carriers' mean squared speed in those bands, by Boltzmann's weights. Their kT is set to two fifths of the phonons' energy, so that a parabolic band's current would be carried at that energy.", "For the coupling and the range of masses, a band is taken as a parabola in each direction, which understates α and the polaron's mass where it flattens further out. Where it doesn't reach the phonons' energy, the parabola is fitted where it comes nearest to that, and is rough. In the coupling, a split-off band counts by its Boltzmann factor at 300 K, or is left out if it's over 0.04 eV away and flat in some direction. A polaron's mass is the conductivity mass times the factor that Feynman's whole solution gives for the ellipsoid that best fits its band.", "The remaining notes are on the crystal's structure and ground state.", "The crystal lies 8 meV per atom above another structure of this formula, a measured one (COD 1528803) in space group I-42d, whose strongest bonds, judged by their lengths, form a three-dimensional network."]}, "run_times": {"this_property": ["r²SCAN+rVV10 finite-difference Γ-point phonons with their ground state (48 atoms, 16 k-points): 22 min on 16 vCPUs (AMD EPYC).", "r²SCAN DFPT permittivity and Born charges with their ground state (48 atoms, 16 k-points, further k-points of its own for the field's response): 3.8 min on 16 vCPUs (AMD EPYC).", "r²SCAN+rVV10 single point with band energies, 4 runs (48 atoms, 8 k-points): from 15 s (bands at 1 k-point) to 3.0 min (bands at 366 k-points) on 16 vCPUs, summing to 6.9 min.", "Together these used 8.8 vCPU-hours."]}}